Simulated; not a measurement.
{"fragment": "AlClI2", "formula": "AlClI2", "face": "Ni₂Al₃(10-11)", "about": "Part of a network of reactions for the thermal atomic layer deposition of Ni2Al3 on itself. The slab was cut from the crystal at rev-vdW-DF2's lattice (a = 4.023, c = 4.895 Å), and is 8.5 Å thick, with its lowest 56% of atoms held and Al outermost. In rev-vdW-DF2 it had the lowest surface energy of 27 endings of 9 low-index faces that aren't polar, each in its smallest cell, at chemical potentials midway between those of the film's equilibria with its two neighbouring solids. In rev-vdW-DF2's tests of this slab with Cl, CO and an adatom, a finer k-mesh than the energies' moved an energy of adsorption by up to 0.01 eV (0.9%), a wider cell (where the site was the same) by 0.01 eV (0.9%), and more held layers by 0.04 eV (2.9%), where the percentages are of those energies' mean size.", "method": "Plane-wave PAW DFT. rev-vdW-DF2 made the structures and vibrations, from starts that learned potentials proposed, and r²SCAN+rVV10, optB88-vdW and RPBE are single points on those structures. optB88-vdW is close kin to rev-vdW-DF2, so their agreement shows little, and RPBE has no dispersion, so it binds large fragments too weakly. A star marks what is adsorbed. Each fragment is alone in its cell on a clean face, where a film that grows is crowded and rough. Energies are electronic, with no zero-point energy unless they say so. The slab is Al60Ni30, with its lowest 50 atoms held, in a cell of 1.21 nm² by 27.5 Å, with a dipole correction. Its k-mesh is 2×2 shifted for structures and 3×3 for energies, which are extrapolated from a Gaussian smearing of 0.2 eV. Each energy had a search for lower electronic states. rev-vdW-DF2's also tested for a magnet, and the other methods have spin only where it found one. Free molecules and solids were relaxed in rev-vdW-DF2 too, in cells and meshes of their own, and each method has one cutoff for them and the slab. Atoms count as bonded within 1.22 times the sum of their covalent radii plus 0.1 Å, and hollows of different stacking aren't told apart. Wavenumbers are with the slab held still, so by the reduced mass the stretch of a bond to one of its atoms is too low, by up to about half where that atom is much the lighter.", "search": "The learned potential PET-MAD relaxed 112 starts, which were made by docking it at random sites. It then tried 64 changes to the lowest. Another learned potential relaxed 144 more starts. DFT relaxed 5 of the proposed structures.", "known_errors": ["Against 9 binding energies of H, O and small molecules on Ru, Rh and Ir, derived from measurements, the mean absolute error was 0.33 eV (29% of the mean size) in rev-vdW-DF2, 0.49 (43%) in r²SCAN+rVV10, 0.33 (29%) in optB88-vdW and 0.29 (25%) in RPBE. In rev-vdW-DF2, all of them were too strong. RPBE's error is mostly that of NH₃ and two alkanes, which it binds too weakly or not at all. In rev-vdW-DF2, 7 differences between them of over 0.2 eV (0.61 on average) were 25% off, and 100% had the right sign. So rev-vdW-DF2 missed our pass mark (0.2 eV and 25%, with differences under 50% off and 85% right in sign). Trends between faces are barely tested. No measured case had a halogen, a precursor or a large ligand, or was on Mo or a compound.", "In all 26 whole reactions that were checked against tabulated enthalpies (of metal halides, carbonyls and RuO₄), all four methods put the way from the gaseous precursor to the film too far uphill, by a mean 1.6 to 1.9 eV a molecule (47% to 57% of the mean size). Their spread doesn't show this error, and how it's shared among the steps is unknown.", "A random 75 early fragments were searched again, about three times as hard and from another seed. In rev-vdW-DF2 that found a state over 0.1 eV lower (3% of a mean formation energy) in 6 of them, by at most 0.8 eV. The larger ones among them had had about 50 to 65 starts on PET-MAD, where later ones have 112."], "first_starts_that_became_something_else_on_PET-MAD": {"AlClI* + I*": 28, "AlCl* + 2 I*": 3, "AlI2* + Cl*": 1}, "adsorption_energy_eV": {"reaction": "AlClI2(g) → AlClI2*", "rev-vdW-DF2": -2.85, "r²SCAN+rVV10": -2.94, "optB88-vdW": -2.94, "RPBE": -1.96, "range": "0.98 eV, 37% of their mean size (0.09 eV without RPBE)", "signs": "agree"}, "formation_energy_eV": {"reaction": "Al(solid) + HCl(g) + 2 HI(g) → AlClI2* + 1.5 H2(g)", "rev-vdW-DF2": -5.65, "r²SCAN+rVV10": -5.87, "optB88-vdW": -5.99, "RPBE": -4.7, "range": "1.29 eV, 23% of their mean size (0.34 eV without RPBE)", "signs": "agree"}, "desorption": {"about": "Whole, by detailed balance with an ideal gas, assuming that every collision sticks with no barrier, on 15 sites a nm². It may react sooner. The adsorbate's atoms vibrate harmonically on a rigid slab, with imaginary modes and those under 50 cm⁻¹ raised to that, which understates the entropy of what is loosely bound.", "°C": [200, 300, 400], "rev-vdW-DF2_zero_point_change_on_adsorbing_eV": 0.01, "free_energy_of_adsorption_at_10_Pa_eV": {"rev-vdW-DF2": [-1.51, -1.24, -0.98], "r²SCAN+rVV10": [-1.6, -1.33, -1.07], "optB88-vdW": [-1.59, -1.33, -1.06], "RPBE": [-0.62, -0.35, -0.09]}, "log10_rate_constant_per_s": {"rev-vdW-DF2": [-12.4, -7.3, -3.8], "r²SCAN+rVV10": [-13.4, -8.1, -4.4], "optB88-vdW": [-13.3, -8.0, -4.4], "RPBE": [-2.9, 0.5, 2.9], "range": [10.5, 8.6, 7.3], "range_without_RPBE": [1.0, 0.8, 0.6]}}, "in_rev-vdW-DF2": {"bonded": "Al to 1 Al; I to 1 Al (×2)", "bonds_to_the_slab_Å": {"Al1–Al(s)": [2.53], "I3–Al(s)": [2.79], "I4–Al(s)": [2.79]}, "own_bonds_Å": {"Al1–Cl2": 2.13, "Al1–I3": 2.74, "Al1–I4": 2.74}, "bader_charge_e": -1.21, "bader_charges_e": {"Al1": 1.07, "Cl2": -0.82, "I3": -0.73, "I4": -0.73}, "work_function_eV": {"clean": 3.87, "with_it": 4.61}, "largest_move_of_a_slab_atom_Å": 0.26, "wavenumbers_cm-1": "24 32 36 49 73 76 86 90 140 221 254 499", "poses_and_their_eV_above_it_on_the_structures_mesh": [["Al to 1 Al; I to 1 Al (×2)", 0.0], ["Al to 1 Al; Cl to 1 Al; I to 1 Al", 0.08], ["Al to 1 Al; I to 1 Al (×2)", 0.21], ["Al to 2 Al; Cl to 1 Al; I to 1 Al (×2)", 0.22], ["Al to 1 Al; Cl to 1 Al; I to 1 Al", 0.29]], "structure_Å": "Al1 0.00 0.00 2.60; Cl2 0.70 1.16 4.24; I3 -2.70 -0.34 2.90; I4 0.98 -2.54 2.90; Al(s) 0.15 0.24 0.08; Al(s) -2.75 -0.71 0.14; Al(s) 0.68 -2.75 0.14"}, "run_times": ["a search for a fragment's poses with the learned potential PET-MAD (94 atoms): 722 s on 16 vCPUs (Intel Xeon).", "relaxations with a learned potential, and not DFT (94 atoms): 19 s on one shared H100.", "rev-vdW-DF2 relaxation of a slab, 6 runs (90 to 94 atoms): 31 to 128 s each on 16 vCPUs (AMD EPYC, Intel Xeon).", "rev-vdW-DF2 single point on a slab, with a search for lower electronic states, 4 runs (90 to 94 atoms): 22 to 734 s each on 16 vCPUs (AMD EPYC, Intel Xeon).", "r²SCAN+rVV10 single point on a slab, with a search for lower electronic states, 2 runs (90 to 94 atoms): 209 to 635 s each on 16 vCPUs (Intel Xeon).", "optB88-vdW single point on a slab, with a search for lower electronic states, 2 runs (90 to 94 atoms): 81 to 123 s each on 16 vCPUs (Intel Xeon).", "RPBE single point on a slab, with a search for lower electronic states, 2 runs (90 to 94 atoms): 61 to 205 s each on 16 vCPUs (AMD EPYC, Intel Xeon).", "rev-vdW-DF2 force constants of an adsorbate by finite differences in the DFT code (94 atoms): 645 s on 16 vCPUs (Intel Xeon)."]}